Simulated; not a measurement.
{"formula": "Hf2CrFe3", "space_group": "R-3m", "property": "magnetic moments under pressure", "method": {"name": "r²SCAN, from cells of slightly less and more volume with the shape and atoms relaxed, at 0 K", "program": "dft", "known_error": "In our tests of r²SCAN on three strongly magnetic metals, the net moment's fall with pressure was within 12% of the measured one in two of them, but three times too small in YFe₂, and in 29 crystals whose d ln m/d ln V was 1 or more, another meta-GGA found no magnetic order in half, and typically differed by a factor of two in the rest."}, "notes": ["The values leave out spin–orbit coupling.", "The remaining notes are on the crystal's structure and ground state.", "r²SCAN puts the magnetic metals Cr, Fe and Co too low in energy beside many of their compounds, so one that has been made can seem unstable, most of all where that element is among its competing phases.", "r²SCAN can give a metal moments that are too large, or that the real one lacks, and can choose the wrong order."], "caution": "The crystal's structure or ground state is in some doubt; see the notes after the results.", "values": {"log_moment_slope_with_log_volume": 1.84, "hydrostatic_bulk_modulus_GPa": 144}, "structure": {"cell": {"a": 4.975, "c": 12.175}, "sites": [["Hf", "6c", 0, 0, 0.3754], ["Cr", "3a", 0, 0, 0], ["Fe", "9d", 0.5, 0, 0.5]], "relaxed_in": "r²SCAN", "starting_structure": "a calculated one from the Alexandria database"}, "ground_state": {"method": "r²SCAN", "program": "dft", "energy_above_hull_meV_per_atom": 94, "magnetic_order": "antiferromagnetic"}, "notes_on_the_results": {"notes": ["With 2% less and more volume (steps of 0.02 in ln V), and the shape and atoms relaxed, in the same magnetic order, the pressure changes by +3.01 and −2.73 GPa, which is a bulk modulus of 144 GPa. Each 1% of volume changes a by 0.30% and c by 0.39%.", "The integral of the spin density's size, which is 1.68 μB per atom, changes by −3.71% when squeezed and by +3.64% when stretched, so d ln m/d ln V is 1.84.", "The remaining notes are on the crystal's structure and ground state.", "In its magnetic order, a distortion shifts atoms by up to 0.01 Å, which is averaged out in the structure that is given."]}, "run_times": {"this_property": ["r²SCAN relaxation in a fixed cell, 5 runs (12 atoms, 500 k-points, spin-polarised): from 20 s (1 step) to 43 s (4 steps) on 16 vCPUs, summing to 2.8 min."]}}